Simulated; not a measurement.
{"formula": "C14H9LaN2O10", "space_group": "P-1", "property": "band gap", "method": {"name": "HSE06, without phonons or spin–orbit coupling, but for the values that name the coupling", "program": "dft", "known_error": "In our tests on 150 semiconductors to which it gave 1 to 4 eV, HSE06 missed the measured gap by 0.3 eV on average, and was up to about 1 eV too narrow in ionic ones."}, "notes": ["HSE06's band edges were sought on its k-mesh, at points where the ground state's bands lie at or near their edges, and where its own levels pointed to a narrower gap. So a place that symmetry doesn't fix is usually taken from those bands, and is only rough.", "Coordinates of k are in the reciprocal axes of the conventional cell."], "values": {"band_gap_eV": 3.4, "gap_type": "indirect", "valence_top_at": "zone-boundary point k = (0.5, 0.5, 0.5)", "conduction_bottom_at": "zone-boundary point k = (0, 0.5, 0)", "least_direct_gap_eV": 3.54, "least_direct_gap_at": "near k = (0.24, 0.4, 0.43)", "band_gap_with_spin_orbit_eV": 3.4}, "structure": {"cell": {"a": 6.971, "b": 9.957, "c": 11, "alpha": 71.28, "beta": 76.82, "gamma": 78.05}, "sites": [["N", "2i", 0.0573, 0.3073, 0.2428], ["N", "2i", 0.2684, 0.2601, 0.0254], ["H", "2i", 0.1341, 0.6515, 0.1008], ["H", "2i", 0.1894, 0.8982, 0.9295], ["H", "2i", 0.1791, 0.5466, 0.5198], ["H", "2i", 0.2691, 0.8334, 0.8122], ["H", "2i", 0.2695, 0.0321, 0.4818], ["H", "2i", 0.2945, 0.6132, 0.9305], ["H", "2i", 0.3359, 0.3678, 0.4753], ["H", "2i", 0.3982, 0.1493, 0.3794], ["H", "2i", 0.4729, 0.6984, 0.28], ["La", "2i", 0.152, 0.0276, 0.2324], ["C", "2i", 0.0289, 0.427, 0.7072], ["C", "2i", 0.0495, 0.6776, 0.6444], ["C", "2i", 0.0847, 0.5575, 0.1749], ["C", "2i", 0.0854, 0.2809, 0.6821], ["C", "2i", 0.0931, 0.5485, 0.6142], ["C", "2i", 0.127, 0.422, 0.1539], ["C", "2i", 0.1274, 0.8101, 0.5506], ["C", "2i", 0.2448, 0.3948, 0.032], ["C", "2i", 0.3206, 0.5035, 0.9269], ["C", "2i", 0.3646, 0.2305, 0.9153], ["C", "2i", 0.3664, 0.0806, 0.9113], ["C", "2i", 0.4254, 0.471, 0.8139], ["C", "2i", 0.4503, 0.3312, 0.8072], ["C", "2i", 0.499, 0.4094, 0.2979], ["O", "2i", -0.0017, 0.8196, 0.2348], ["O", "2i", 0.1201, 0.9115, 0.5987], ["O", "2i", 0.1529, 0.845, 0.8781], ["O", "2i", 0.1927, 0.8108, 0.4352], ["O", "2i", 0.2117, 0.2689, 0.5833], ["O", "2i", 0.25, 0.0057, 1.0013], ["O", "2i", 0.3232, 0.0728, 0.39], ["O", "2i", 0.4042, 0.4472, 0.401], ["O", "2i", 0.4715, 0.7129, 0.7116], ["O", "2i", 0.4797, 0.0392, 0.8208]], "relaxed_in": "r²SCAN+rVV10", "starting_structure": "a measured one from the Crystallography Open Database"}, "ground_state": {"method": "r²SCAN+rVV10", "program": "dft", "energy_above_hull_meV_per_atom": 161, "band_gap_eV": 2.68, "magnetic_order": "none"}, "notes_on_the_results": {"notes": ["Spin–orbit coupling doesn't change the gap in r²SCAN on this structure, and so is taken not to change HSE06's."]}, "run_times": {"this_property": ["HSE06 single point with band energies (72 atoms, 18 k-points, bands at 7 k-points): 46 s on 32 vCPUs (AMD EPYC).", "r²SCAN single point, 2 runs (72 atoms): 9 s (18 k-points) and 21 s (60 k-points) on 16 vCPUs (AMD EPYC).", "r²SCAN single point with band energies, 3 runs (72 atoms, 18 k-points): from 19 s (bands at 30 k-points) to 45 s (bands at 82 k-points) on 16 vCPUs (AMD EPYC), summing to 1.8 min.", "r²SCAN+SOC single point with band energies (72 atoms, 18 k-points, with a search for the band edges over many further k-points): 47 s on 16 vCPUs (AMD EPYC).", "Together these used 73 vCPU-minutes.", "Of these, the runs added for a study of the band edges with spin–orbit coupling (methods run: r²SCAN, r²SCAN+SOC) used 49 vCPU-minutes.", "A calculation may also rest on runs that weren't added for it."]}}